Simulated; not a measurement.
{"formula": "Cs4Au6S5", "space_group": "P31m", "property": "second-order optical susceptibility", "method": {"name": "r²SCAN perturbation theory to third order, for the electrons at low frequency with the ions held, on the structure from r²SCAN+rVV10", "program": "The DFT code, with our own scripts for the figures over directions", "known_error": "In our tests on 17 crystals with gaps over 1.5 eV in r²SCAN, a main entry was typically 15% from the one measured with infrared light and at worst 3 times it, in NaNO₂, and small entries were far rougher."}, "notes": ["The response has local fields but no excitons, and keeps r²SCAN's own gap, which is about 2.6 eV on its k-mesh, though a mesh can miss the band edges.", "d is half of χ⁽²⁾, in Voigt's notation with x along a and z along c. Symmetry, and Kleinman's at low frequency, gives the entries that aren't listed, and all change sign in the inverted crystal.", "A powder's d is Kurtz and Perry's root mean square over orientations, which ignores phase matching. The largest d is a size, without its sign.", "The values leave out spin–orbit coupling.", "The remaining notes are on the crystal's structure and ground state.", "The gap in r²SCAN+rVV10 is typically 20 to 30% too narrow, by our tests.", "With spin–orbit coupling a gap in r²SCAN+rVV10 is usually too narrow, so it needn't be nearer the real one than the gap without."], "values": {"powder_d_pm_per_V": 3.45, "largest_d_with_pump_and_harmonic_polarised_alike_pm_per_V": 8.01, "light_polarised_for_that_d": "along c", "d_pm_per_V": {"d33": 8.01, "d31": -2.15, "d11": -0.54}, "refractive_indices_for_light_polarised": {"across c": 2.172, "along c": 1.936}, "miller_ratio_pm_per_V": 0.088}, "structure": {"cell": {"a": 10.245, "c": 5.195}, "sites": [["Cs", "1a", 0, 0, 0], ["Cs", "3c", 0.3987, 0, 0.2852], ["Au", "6d", 0.1703, 0.7166, 0.7622], ["S", "2b", "1/3", "2/3", 0.9953], ["S", "3c", 0.7509, 0, 0.5215]], "relaxed_in": "r²SCAN+rVV10", "starting_structure": "a measured one from the Crystallography Open Database"}, "ground_state": {"method": "r²SCAN+rVV10", "program": "dft", "energy_above_hull_meV_per_atom": 0, "magnetic_order": "none"}, "notes_on_the_results": {"notes": ["Miller's ratio is the powder's d over the cube of the mean linear susceptibility. The run bounds its own numerical error at 0.01 pm/V in an entry of d."]}, "run_times": {"this_property": ["r²SCAN DFPT Raman tensors and χ⁽²⁾ with their ground state (15 atoms, 45 k-points, further k-points of its own for the field's response): 5.1 min on 16 vCPUs (Intel Xeon)."]}}